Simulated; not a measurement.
{"formula": "RaPb3O4", "space_group": "P-62c", "property": "relaxed structure and formation energy", "method": {"name": "r²SCAN", "program": "dft", "known_error": "On oxides and halides in our tests, it missed measured formation enthalpies by 0.07 eV per atom and volumes by 1% on average."}, "notes": ["A learned potential took the relaxation's first steps, and DFT finished it. No distortion of lower symmetry was looked for, except any that an order of spins or orbitals brings, so the crystal may be unstable against one.", "The values with spin–orbit coupling rest on a further run, with no atom moved. All the others leave it out. In our tests on four compounds of Pb, formation energies lay 0.12 eV per atom below measured enthalpies on average without the coupling, and 0.03 below with it.", "The hull is built from a list of measured and predicted phases of these elements, in the same method. Most of those were relaxed by a learned potential and then loosely by DFT, which in a few left the potential's cell as it was.", "Without spin–orbit coupling, which lowers free atoms of Tl, Pb, Bi and Po, the cohesive energy is too high.", "A label such as O1 counts that element's sites, in the structure's order.", "The formation energy is relative to bcc Ra, fcc Pb and O₂ molecules.", "Our list of phases has no other structure of this formula, so none was compared.", "Nearly all the compounds of Ra from which the hull is built are copies of like elements' compounds, so a missing competing phase is likelier than usual.", "Radium has no stable isotope, so this crystal is radioactive.", "The gap in r²SCAN is typically 20 to 30% too narrow, by our tests."], "values": {"formation_energy_eV_per_atom": -1.654, "energy_above_hull_meV_per_atom": 0, "cohesive_energy_eV_per_atom": 4.31, "band_gap_eV": 2.42, "gap_is_direct": true, "least_direct_gap_eV": 2.42, "density_g_per_cm3": 8.65, "volume_Å3_per_atom": 21.87, "magnetic_order": "none", "formation_energy_with_spin_orbit_eV_per_atom": -1.578, "band_gap_with_spin_orbit_eV": 2.35, "least_direct_gap_with_spin_orbit_eV": 2.35, "dimensions_of_bonding": 3, "is_polar": false, "nearest_neighbours_Å": {"Pb–O": 2.19, "Ra–O": 2.93}, "neighbours": {"Ra": "8 O (6 at 2.93 and 2 at 3.15 Å)", "Pb": "3 O (2 at 2.19 and 1 at 2.21 Å) [PbO₃ trigonal pyramid]", "O1": "3 Pb at 2.21 Å and 2 Ra at 3.15 Å", "O2": "2 Pb at 2.19 Å (125° apart) and 2 Ra at 2.93 Å"}, "shortest_distances_of_other_pairs_Å": {"Pb–Pb": 3.83, "Ra–Pb": 3.85}, "lowest_mixture_of_other_formulas": [{"formula": "Ra7Pb17O24", "space_group": "Pm", "share_of_atoms": 0.857, "formation_energy_eV_per_atom": -1.699, "structure_is_by_analogy": true}, {"formula": "PbO", "space_group": "P4/nmm", "share_of_atoms": 0.143, "formation_energy_eV_per_atom": -1.248, "structure_is_from": "the Materials Project"}], "energy_above_that_mixture_meV_per_atom": -20}, "structure": {"cell": {"a": 8.006, "c": 6.303}, "sites": [["Ra", "2c", "1/3", "2/3", 0.25], ["Pb", "6h", 0.3481, 0.1647, 0.25], ["O", "2d", "2/3", "1/3", 0.25], ["O", "6g", 0.3916, 0, 0]], "relaxed_in": "r²SCAN", "before_relaxation": {"source": "a guess, made by putting other elements into another crystal's structure, with its cell estimated from like compounds, by learned potentials and a fit to DFT's volumes", "space_group": "P-62c", "cell": {"a": 8.055, "c": 6.365}, "sites": [["Ra", "2c", "1/3", "2/3", 0.25], ["Pb", "6h", 0.3494, 0.1641, 0.25], ["O", "2d", "2/3", "1/3", 0.25], ["O", "6g", 0.3925, 0, 0]]}}, "notes_on_the_results": {"notes": ["Through its 8 O, Ra shares edges with 9 Pb, and corners with 8 Ra. Through its 3 O, Pb shares edges with 3 Ra, and corners with 4 Pb (Pb–O–Pb 120 to 125°).", "The relaxed crystal is itself among the listed phases, one built by analogy with a form of BaPb₃O₄.", "No moments survive from a start with parallel spins.", "The band gap is direct, at Γ."]}, "run_times": {"relaxation_and_ground_state": ["The learned potential PET-MAD, first guess at the structure, which DFT may not use (16 atoms): 12 s on 4 vCPUs (Intel Xeon).", "r²SCAN single point, 3 runs (16 atoms): from 26 s (36 k-points) to 1.8 min (36 k-points, spin-polarised) on 4 vCPUs (Intel Xeon), summing to 3.1 min.", "r²SCAN relaxation (16 atoms, 36 k-points, 6 steps): 2.7 min on 4 vCPUs (Intel Xeon).", "r²SCAN single point with band energies (16 atoms, 36 k-points, bands at 44 k-points): 21 s on 16 vCPUs (Intel Xeon).", "r²SCAN single point with band energies (16 atoms, 36 k-points, bands at 3 k-points): 36 s on 4 vCPUs (Intel Xeon).", "r²SCAN+SOC single point with band energies (16 atoms, 36 k-points, bands at 8 k-points): 99 s on 16 vCPUs (Intel Xeon).", "Together these used 58 vCPU-minutes."]}}